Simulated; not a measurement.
{"formula": "CaCo2RhSi2", "space_group": "Imma", "property": "relaxed structure and formation energy", "method": {"name": "r²SCAN", "program": "dft", "known_error": "On alloys and other crystals with few anions or none in our tests, it missed measured formation enthalpies by 0.05 eV per atom and volumes by 1.5% on average. Its competing phases and elements may have used one too. Put on one zero, their energies agreed within 0.13 meV per atom in nine of ten, but about one magnetic run in fifty ended in another state."}, "notes": ["A learned potential took the relaxation's first steps, and DFT finished it. No distortion of lower symmetry was looked for, except any that an order of spins or orbitals brings, so the crystal may be unstable against one.", "The hull is built from a list of measured and predicted phases of these elements, in the same method. Most of those were relaxed by a learned potential and then loosely by DFT, which in a few left the potential's cell as it was.", "In our tests the cohesive energies of 22 transition metals missed by 0.4 eV per atom on average, and a compound carries its elements' errors in proportion.", "The states at the Fermi level are averaged over about 0.1 eV.", "Our list of phases has no other structure of this formula, so none was compared.", "r²SCAN puts the magnetic metals Cr, Fe and Co too low in energy beside many of their compounds, so one that has been made can seem unstable, most of all where that element is among its competing phases. In our tests, the formation energies of CoSb, Co₂P, Zr₂Co, HfCo₂, FeGe, FeSi and Cr₃Si lay about 0.1 to 0.2 eV per atom above measured ones, but those of Pt's alloys with Cr or Fe (CrPt₃, FePt, FePt₃ and Fe₃Pt) lay about as far below."], "structure": {"cell": {"a": 6.754, "b": 9.547, "c": 5.288}, "sites": [["Ca", "4e", 0, 0.25, 0.7214], ["Co", "8f", 0.2839, 0, 0], ["Rh", "4c", 0.25, 0.25, 0.25], ["Si", "8h", 0, 0.0674, 0.1986]], "relaxed_in": "r²SCAN", "before_relaxation": {"source": "a calculated one, made by putting other elements into a structure from the Materials Project or the Crystallography Open Database and relaxing it with the learned potential PET-OMat", "space_group": "Imma", "cell": {"a": 6.87, "b": 9.607, "c": 5.297}, "sites": [["Ca", "4e", 0, 0.25, 0.7254], ["Co", "8f", 0.2796, 0, 0], ["Rh", "4c", 0.25, 0.25, 0.25], ["Si", "8h", 0, 0.0691, 0.2047]]}}, "values": {"formation_energy_eV_per_atom": -0.614, "energy_above_hull_meV_per_atom": 50, "cohesive_energy_eV_per_atom": 5.0, "band_gap_eV": 0.0, "states_at_fermi_level_per_eV_per_atom": 0.48, "unenhanced_sommerfeld_coefficient_mJ_per_K2_per_mol_of_atoms": 1.12, "density_g_per_cm3": 6.17, "volume_Å3_per_atom": 14.21, "magnetic_order": "none", "dimensions_of_bonding": 3, "is_polar": false, "nearest_neighbours_Å": {"Co–Si": 2.25, "Rh–Si": 2.44, "Ca–Rh": 3.01}, "neighbours": {"Ca": "4 Rh (2 at 3.01 and 2 at 3.27 Å), 8 Co (4 at 3.03 and 4 at 3.40 Å), 6 Si (2 at 3.06, 2 at 3.07 and 2 at 3.27 Å) and 2 Ca at 3.39 Å", "Co": "4 Si (2 at 2.25 and 2 at 2.28 Å), 3 Co (2 at 2.68 and 1 at 2.92 Å), 2 Rh at 2.74 Å and 4 Ca (2 at 3.03 and 2 at 3.40 Å)", "Rh": "4 Si at 2.44 Å, 4 Co at 2.74 Å and 4 Ca (2 at 3.01 and 2 at 3.27 Å)", "Si": "4 Co (2 at 2.25 and 2 at 2.28 Å), 2 Rh at 2.44 Å, 1 Si at 2.46 Å and 3 Ca (1 at 3.06, 1 at 3.07 and 1 at 3.27 Å)"}, "shortest_distances_of_other_pairs_Å": {"Rh–Rh": 3.38}, "lowest_mixture_of_other_formulas": [{"formula": "CaCo2Si2", "space_group": "I4/mmm", "share_of_atoms": 0.417, "formation_energy_eV_per_atom": -0.547, "structure_is_from": "the Materials Project"}, {"formula": "CaRh2Si2", "space_group": "I4/mmm", "share_of_atoms": 0.417, "formation_energy_eV_per_atom": -1.046, "structure_is_from": "the Materials Project"}, {"formula": "Co", "share_of_atoms": 0.167}], "energy_above_that_mixture_meV_per_atom": 50}, "notes_on_the_results": {"notes": ["The formation energy is relative to fcc Ca, ferromagnetic fcc Co (lower in r²SCAN than its usual form), fcc Rh and diamond Si.", "No lower state came from starting with parallel or opposed spins."]}, "run_times": {"relaxation_and_ground_state": ["The learned potential PET-OMat, first guess at the structure, which DFT may not use (12 atoms): 8 s on 4 vCPUs (Intel Xeon).", "r²SCAN single point, 7 runs (12 atoms): from 11 s (192 k-points, light settings) to 43 s (192 k-points, spin-polarised, light settings) on 4 vCPUs (AMD EPYC), summing to 3.0 min.", "r²SCAN single point, 4 runs: from 9 s (12 atoms, 192 k-points, spin-polarised, light settings) to 23 s (24 atoms, 96 k-points, spin-polarised, light settings) on 16 vCPUs (AMD EPYC), summing to 63 s.", "r²SCAN relaxation (12 atoms, 240 k-points, 6 steps): 12 s on 16 vCPUs (AMD EPYC).", "r²SCAN single point with band energies (12 atoms, 256 k-points, bands at 210 k-points): 18 s on 16 vCPUs (AMD EPYC).", "Together these used 37 vCPU-minutes."]}}